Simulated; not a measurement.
{"formula": "CaNi3AgB", "space_group": "P6/mmm", "property": "electron–phonon coupling and superconductivity", "method": {"name": "Harmonic phonons and their coupling to the electrons by linear response in r²SCAN, without spin–orbit coupling, and then the isotropic Eliashberg equations, with an assumed μ* of 0.13, the conventional value (arXiv:cond-mat/9604124), which we take at the phonons' root mean square energy", "program": "dft", "known_error": "In our tests on 39 superconductors it gave 0.3 to 5.5 times the measured transition temperature, and typically 1.3 times, on 20 its λ was typically 1.5 times the value inferred from experiment, and a few metals that hardly superconduct, or don't, got transitions of up to 12 K."}, "notes": ["The mesh of phonons stands for a supercell 14 Å wide. The electrons' smearing of 0.4 eV, with which the phonons were calculated, can hide a weak charge-density wave. For the sums over the Fermi surface, the phonons and their coupling were interpolated onto a much denser mesh.", "With an eighth of the points on the mesh for the Fermi surface, λ comes out within 1%. The full mesh's density of states is within 3% of the converged one. The phonons' own mesh wasn't refined. At q = (0.5, 0, 0) and q = (0.5, 0, 0.5) in the reciprocal axes of the cell that is given, where a distortion would double the primitive cell, the phonons are merely interpolated, so an instability there could be missed.", "A transition temperature of zero means that none was found down to 0.1 K."], "structure": {"cell": {"a": 5.15, "c": 7.077}, "sites": [["Ca", "1a", 0, 0, 0], ["Ca", "1b", 0, 0, 0.5], ["Ni", "6i", 0.5, 0, 0.3134], ["Ag", "2c", "1/3", "2/3", 0], ["B", "2d", "1/3", "2/3", 0.5]], "relaxed_in": "r²SCAN", "starting_structure": "a calculated one, made by putting other elements into a structure from the Materials Project or the Crystallography Open Database and relaxing it with the learned potential PET-OMat"}, "values": {"electron_phonon_coupling_lambda": 0.16, "lambda_by_the_element_that_moves": {"Ca": 0.02, "Ni": 0.08, "Ag": 0.03, "B": 0.03}, "three_lowest_branches_share_of_lambda_percent": 12, "most_strongly_coupled_share_of_the_zone_that_gives_half_of_lambda_percent": 44, "superconducting_temperature_K": 0.0, "superconducting_temperature_at_other_mu_star_K": {"0.10": 0, "0.16": 0}, "superconducting_temperature_anisotropic_K": 0.0, "sommerfeld_coefficient_with_phonon_enhancement_mJ_per_K2_per_mol_of_formula_units": 4.8, "states_of_both_spins_at_fermi_level_per_eV_per_atom": 0.29, "plasma_energy_eV": 3.8, "root_mean_square_fermi_speed_1e6_m_per_s": 0.51, "coupling_weighted_logarithmic_mean_phonon_energy_meV": 23, "coupling_weighted_root_mean_square_phonon_energy_meV": 34, "lambda_times_mean_square_phonon_energy_meV2": 200, "phonon_energy_below_which_half_of_lambda_lies_meV": 21, "highest_phonon_energy_meV": 81}, "ground_state": {"method": "r²SCAN", "program": "dft", "energy_above_hull_meV_per_atom": 0, "magnetic_order": "none"}, "run_times": {"this_property": ["r²SCAN single point, 2 runs (12 atoms): 10 s (100 k-points) and 29 s (700 k-points) on 4 vCPUs (Intel Xeon).", "r²SCAN relaxation (12 atoms, 294 k-points, 5 steps): 10 s on 16 vCPUs (Intel Xeon).", "r²SCAN DFPT electron–phonon coupling with its ground state, Boltzmann resistivity and Eliashberg equations (12 atoms, 144 k-points, 18-point q-mesh, 3,888-point fine k- and q-mesh): 11 min on 60 vCPUs (Intel Xeon).", "Together these used 11 vCPU-hours."]}}